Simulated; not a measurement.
{"formula": "SrBeAs2", "space_group": "Fmm2", "property": "electric field gradients and quadrupole couplings", "method": {"name": "r²SCAN", "program": "dft", "known_error": "These runs use's own PAW data, which differ from the ground state's."}, "notes": ["The gradients are for atoms at rest. Vzz is the tensor's principal value of largest size. A coupling is the size of eQVzz/h, for the isotope's tabulated quadrupole moment Q (Stone, IAEA, INDC(NDS)-0833, 2021). A site's number counts its element's sites in the structure's order."], "caution": "Some of these results are doubtful; see the notes after them.", "values": {"sites": {"Sr": {"Vzz_1e21_V_per_m2": -0.84, "asymmetry": 0.4, "isotope": "87Sr", "quadrupole_coupling_size_MHz": 6.2, "highest_NQR_line_MHz": 1.02}, "Be": {"Vzz_1e21_V_per_m2": -0.01}, "As1": {"Vzz_1e21_V_per_m2": -2.51, "asymmetry": 0.54, "Vzz_axis": "along b", "isotope": "75As", "quadrupole_coupling_size_MHz": 18.9, "highest_NQR_line_MHz": 9.9}, "As2": {"Vzz_1e21_V_per_m2": -34.5, "asymmetry": 0.17, "Vzz_axis": "along b", "isotope": "75As", "quadrupole_coupling_size_MHz": 259, "highest_NQR_line_MHz": 130}}}, "structure": {"cell": {"a": 5.602, "b": 21.793, "c": 5.518}, "sites": [["Sr", "8c", 0, 0.1139, 0], ["Be", "8b", 0.25, 0.25, 0.2497], ["As", "8c", 0, 0.19, 0.4997], ["As", "8d", 0.2203, 0, 0.2719]], "relaxed_in": "r²SCAN", "starting_structure": "a calculated one from the Alexandria database"}, "ground_state": {"method": "r²SCAN", "program": "dft", "energy_above_hull_meV_per_atom": 5, "magnetic_order": "none"}, "notes_on_the_results": {"notes": ["By Löwdin's projections in the DFT code, As1's p orbital along the axis of Vzz holds 1.32 electrons, and the two across it 1.23 each on average; As2's p orbital along the axis of Vzz holds 1.50 electrons, and the two across it 0.98 each on average. These counts move charge from anions to cations, so they compare only between sites with like neighbours, and to about 0.03 electron. In our tests such counts followed large changes of a gradient, but not always those of about 10%.", "At Sr and Be, a coarser mesh of k-points may change the gradient by up to a quarter, or by 0.04 × 10²¹ V/m² where it is small.", "At Be the asymmetry comes out as 0.81, and 9Be's coupling and highest NQR line as 0.011 and 0.006 MHz. Only Vzz is given as a value, and it shows only that the gradient is near zero, since in a metal so small a one may be mostly the k-mesh's noise.", "Where the asymmetry is near 1, Vzz's sign and axis say little.", "The remaining notes are on the crystal's structure and ground state.", "The ground state's bands, in r²SCAN, touch or overlap only slightly, and that functional can close a real gap."]}, "run_times": {"this_property": ["r²SCAN single point with electric field gradients (8 atoms, 2,592 k-points): 2.1 min on 4 vCPUs (Intel Xeon).", "r²SCAN single point with electric field gradients on a coarser k-mesh as a check (8 atoms, 1,024 k-points): 1.8 min on 4 vCPUs (Intel Xeon).", "r²SCAN single point (8 atoms, 256 k-points): 46 s on 4 vCPUs (Intel Xeon).", "Together these used 19 vCPU-minutes."]}}